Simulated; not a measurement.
{"film": "amorphous In–Ga–Zn oxide (In:Ga:Zn = 2:1:3)", "defect": "one H in an oxygen vacancy", "method": "Plane-wave PAW DFT in VASP 6.6.1, with the potentials In_d, Ga_d_GW, Zn, O and H, at 450 eV, in a periodic amorphous cell of about 72 metal atoms, made self-consistent at the one k-point (¼, ¼, ¼). Each run begins with a rough one in PBEsol, which in a charged cell gives a BRMIX warning, as it starts from neutral atoms. Every run is a single point at a structure that r²SCAN relaxed in our DFT code, in a cell that a learned potential had quenched. A defect's structure is a minimum from a search about one site. It needn't be the lowest there, nor its charge the stable one. The cell has one defect for about 100 O, and a uniform background cancels any charge. Its O are matched to the perfect film's by the least movement, which also names any vacant site, and a distance from the defect is from the nearest of that site and its H. r²SCAN and LAK are meta-GGAs, and HSE06 is a screened hybrid. A shift is a core electron's binding energy, as XPS sees it, less its element's mean in the perfect cell. An initial-state shift has no hole, and is that of the depth of r²SCAN's 1s level, for the metals too. A shift with the hole comes from the cost in total energy of taking an electron from one atom's O 1s, In 3d, Ga 2p or Zn 2p shell and out of the cell, while the valence electrons relax, without spin, and the atoms and the other core electrons are held. That cost less the 1s level's depth is set against its mean over eight O, or two atoms of that metal, drawn at random from the perfect cell, and the difference is added to the initial-state shift. A defect's cell is aligned with the perfect one on the levels of the half of the atoms that lie furthest from the defect. The atoms described are any hydroxyl's O, the nearest metal to any H on metal and, where electrons are trapped, the nearby metal or pair of metals whose spheres gain most s electrons in r²SCAN. Beside an H, those must also match the metals that hold the electrons in our DFT code. If that leaves no O or no metal, the most changed one is added, which is that within 4 Å whose 1s level the defect moves most, up or down. In, Ga and Zn count as bonded to O within 2.65, 2.35 and 2.5 Å, and to H within 2.45, 2.2 and 2.25, and H to O within 1.3.", "film's_making": "The film is modelled by 7 cubic, periodic and stoichiometric cells of 162 atoms, with no surface and no hydrogen of their own. A learned potential cooled each from a melt, at 10 K/ps from 1,900 to 700 K, at no pressure. 3 more of this film's cells were dropped for beginning to crystallise. r²SCAN relaxed the cells to zero pressure, though a cube keeps a shear stress of about 1 GPa, and aged them: it put a vacancy (neutral, and +2) or a proton at each O, or a hydride beside each metal atom, relaxed, undid that and relaxed again, and kept any form that was over 0.04 eV lower with no O–O or metal–metal bond. A wider search can still find lower ones. A sputtered or ALD film isn't made so, and its structure may differ.", "known_errors": "An initial-state shift can have the wrong sign beside a defect: in our first 450 or so defects, r²SCAN's hole added 0.4 to 1.0 eV at a hydroxyl, and took 0.3 to 1.0 eV from a metal with trapped electrons, 0.2 ± 0.1 from a hydride's metal and 0.1 ± 0.2 from an O beside a vacancy. Beside a charged defect that was alone, with no free carriers, the shifts would be roughly 0.2 eV higher for each positive charge and lower for each negative one, which can be 100% of them, and that isn't added. The few drawn atoms leave the zero of the shifts with a hole unsure by about 0.04 eV, or 8% of a shift of 0.5 eV. In five defects' cells, a cutoff of 600 eV or four k-points moved r²SCAN's shifts by at most 0.01 eV, or 2% of their mean size. Between gases, such shifts were within about 5% of those of PySCF with all electrons, though each metal had only two or three gases. No larger cell was tried, and no second code has repeated a film.", "lab_check": "Against hydroxyls' measured O 1s shifts in eight crystalline hydroxides and oxyhydroxides, r²SCAN's were 14% (0.16 eV) off on average, mostly too small, which passes our bar of 25%. LAK's and HSE06's were 12% off. In amorphous InGaZnO₄, ZnGa₂O₄ and ZnAl₂O₄, seven separations of O 1s from a metal's line, less the same in that metal's own oxide, were 92% (0.23 eV) off in r²SCAN, which misses that bar, though the sources themselves scatter by 0.1 to 0.3 eV. The shifts of metal–metal bonds in GaSe and InSe had the right sign and were 33% too small, but are too few for a test. No shift at a vacancy or a hydride was checked.", "series": "XPS shifts: single H atoms in oxygen vacancies in amorphous In–Ga–Zn oxide (In:Ga:Zn = 2:1:3)", "cell": {"name": "cell 4, site 84", "atoms_with_no_defect": "In24 Ga12 Zn36 O90", "side_Å": 12.63, "film's_density_g/cm³": 6.06}, "charge": "+1", "hydrogen_is": "H on metal", "metals_about_the_vacant_site_in_the_perfect_film": "InGaZn2", "atoms_within_4_Å_of_the_defect_or_described_below,_by_their_numbers_in_this_cell,_xyz_in_Å": "the vacant site: -0.34 0.21 -0.21; H 161: 0.00 0.00 0.00; Zn 42: 1.26 0.66 -1.01; Zn 59: -0.40 0.54 1.62; In 14: -0.87 -1.73 -1.17; Ga 32: -1.76 1.54 -1.51; O 84: -2.31 -0.21 -1.47; O 132: -0.08 2.23 -1.64; O 143: -0.49 -1.45 2.25; O 75: 0.50 -0.98 -2.55; O 151: -2.50 0.60 1.66; O 123: -0.29 2.56 1.46; O 91: 2.73 -0.93 -0.39; O 146: 2.21 2.06 0.02; O 155: 1.30 0.42 2.97; O 142: 0.49 -3.23 -0.36; Zn 57: -2.82 -1.38 1.42; O 81: -2.03 -2.68 0.29; Zn 51: 0.76 3.44 0.07; Zn 41: 2.20 -2.64 0.40; Zn 56: 2.71 1.29 1.77; O 94: -3.17 2.28 -0.50; Zn 43: 2.46 -1.03 -2.37; Ga 28: 1.16 -1.41 3.13; Zn 53: -0.50 -3.38 1.34; Zn 44: -4.08 0.55 0.34; O 147: 2.58 0.94 -2.71; In 7: -2.39 3.27 1.30", "atoms": [{"line": "O 1s of atom 84", "is": "the most changed O within 4 Å", "neighbours_(and_how_many_O_each_metal_has)": "Ga at 1.84 Å (4 O), In at 2.11 Å (5 O), In at 2.17 Å (5 O)", "from_the_defect_Å": 2.37, "in_the_perfect_film": "Ga at 1.89 Å (5 O), In at 2.07 Å (5 O), In at 2.13 Å (6 O)", "moved_from_there_Å": 0.24, "initial-state_shift_in_r²SCAN_eV": 0.23, "of_which_the_change_from_the_perfect_film_eV": 0.77, "shift_with_the_hole_eV": {"r²SCAN": 0.37, "LAK": 0.4, "HSE06": 0.38}}, {"line": "Zn 2p of atom 42", "is": "the nearest metal to an H on metal", "neighbours": "O at 1.98, 2.16, 2.17, 2.25 and 2.37 Å; H at 1.74 Å; nearest metal Zn at 2.48 Å", "from_the_defect_Å": 1.74, "in_the_perfect_film": "O at 1.94, 1.97, 2.10, 2.20 and 2.30 Å; nearest metal Zn at 2.48 Å", "moved_from_there_Å": 0.13, "initial-state_shift_in_r²SCAN_eV": 0.33, "of_which_the_change_from_the_perfect_film_eV": 0.67, "shift_with_the_hole_eV": {"r²SCAN": 0.14, "LAK": 0.15, "HSE06": 0.13}}], "other_atoms_within_4_Å": {"columns": "the atom (and its neighbours), its distance from the defect in Å, its initial-state shift in r²SCAN, and the change in that from the perfect film, in eV", "rows": ["Zn 59 (4 O and 1 H, was 5 O) 1.76 0.47 0.75", "In 14 (5 O and 1 H, was 6 O) 2.23 -0.20 0.56", "Ga 32 (4 O, was 5 O) 2.34 0.48 0.41", "O 132 (Ga2Zn2) 2.49 0.92 0.67", "O 143 (GaZn4) 2.72 -0.01 0.13", "O 75 (InZn3, was InZn2) 2.76 -0.44 0.34", "O 151 (Zn4) 2.88 0.05 0.26", "O 123 (InZn3) 2.88 0.02 0.18", "O 91 (InZn3) 2.91 -0.40 0.05", "O 146 (Zn4) 3.02 -0.30 0.12", "O 155 (InGaZn2) 3.27 -0.21 -0.02", "O 142 (InZn3) 3.29 0.00 0.12", "Zn 57 (5 O) 3.37 -0.19 0.09", "O 81 (InZn3) 3.38 -0.39 0.21", "Zn 51 (5 O) 3.43 0.10 0.21", "Zn 41 (4 O) 3.46 -0.19 0.04", "Zn 56 (4 O) 3.48 -0.30 0.08", "O 94 (InGa2Zn) 3.52 0.96 0.28", "Zn 43 (4 O) 3.57 -0.15 0.11", "Ga 28 (4 O) 3.62 -0.39 0.07", "Zn 53 (4 O) 3.67 0.00 0.09", "Zn 44 (4 O) 3.79 0.37 0.11", "O 147 (Zn4) 3.86 -0.28 -0.01", "In 7 (6 O) 3.98 0.32 0.12"]}, "initial-state_shifts_in_r²SCAN_of_the_cell's_89_O": {"mean_change_from_the_perfect_film_of_the_13_within_4_Å_eV": 0.24, "greatest_eV": {"here": 0.96, "at_the_same_sites_in_the_perfect_film": 0.77}, "number_over_+0.8_eV": {"here": 3, "at_the_same_sites_in_the_perfect_film": 0}}, "rough_addition_to_the_shifts_beside_the_defect_if_it_were_alone,_with_no_background_or_free_carriers,_as_a_point_charge_in_the_film's_calculated_static_permittivity_eV": 0.18, "mean_seconds_for_one_hole_on_16_vCPUs,_with_the_last_two_starting_from_r²SCAN's_orbitals": {"the start in PBEsol": 194, "r²SCAN": 330, "LAK": 407, "HSE06": 2222}, "run_times": ["r²SCAN ground state, with core levels and field gradients, in VASP, 2 runs (162 atoms): 397 to 672 s each on 16 vCPUs (AMD EPYC, Intel Xeon).", "single points with a core hole in r²SCAN, then LAK, then HSE06, in VASP, 2 runs (162 atoms): 2,438 to 3,872 s each on 16 vCPUs (AMD EPYC).", "LAK ground state, with core levels and field gradients, in VASP (162 atoms): 521 s on 16 vCPUs (AMD EPYC).", "HSE06 ground state, with core levels and field gradients, in VASP (162 atoms): 2,380 s on 16 vCPUs (AMD EPYC)."]}